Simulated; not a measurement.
{"formula": "BaZnGa", "space_group": "P-1", "property": "plasma frequency and Fermi velocity", "method": {"name": "r²SCAN", "program": "The DFT code and BoltzTraP2 26.3.1", "known_error": "In our tests on 28 metals, its plasma frequencies missed the measured ones by 13% in the median and were mostly too high, most of all in the magnets Fe and FeSn, at 1.7 and 2.6 times the measured."}, "notes": ["BoltzTraP2 interpolated the bands from 676 irreducible k-points. The sums over the Fermi surface are at 300 K, without spin–orbit coupling. The plasma frequency is Drude's, unscreened. All electrons are taken to have one mean free path λ, which isn't calculated. Correlations that make electrons heavier are left out."], "structure": {"cell": {"a": 4.57, "b": 6.422, "c": 6.491, "alpha": 102.27, "beta": 102.63, "gamma": 104.15}, "sites": [["Ba", "2i", 0.2492, 0.322, 0.1915], ["Zn", "2i", 0.4659, 0.1028, 0.6984], ["Ga", "2i", 0.019, 0.7929, 0.3755]], "relaxed_in": "r²SCAN", "starting_structure": "a calculated one from the Alexandria database"}, "values": {"plasma_frequency_eV": 2.12, "rms_fermi_velocity_1e5_m_per_s": 3.59, "resistivity_times_mean_free_path_1e-16_ohm_m2": 42.6, "lowest_plasma_frequency_eV": 1.82, "highest_plasma_frequency_eV": 2.42, "resistivity_times_mean_free_path_along_best_axis_1e-16_ohm_m2": 33.5, "resistivity_times_mean_free_path_along_worst_axis_1e-16_ohm_m2": 53.5}, "ground_state": {"method": "r²SCAN", "program": "dft", "energy_above_hull_meV_per_atom": 28, "magnetic_order": "none"}, "notes_on_the_results": {"notes": ["The plasma frequency is 2.42 eV at 31° from the normal to the bc plane, 2.06 at 19° from b and 1.82 at 11° from the normal to the ab plane, with a root mean square of 2.12. On their own k-mesh, these sums have 0.38 states per eV and atom at the Fermi level.", "The resistivity times λ is 33.5 × 10⁻¹⁶ Ω m² at 31° from [10−1], 45.7 at 16° from b and 53.5 at 15° from the normal to the ab plane, with a harmonic mean of 42.6."]}, "run_times": {"this_property": ["r²SCAN single point with band energies, 3 runs (6 atoms, 270 k-points): from 12 s (bands at 211 k-points) to 17 s (bands at 676 k-points) on 16 vCPUs (Intel Xeon), summing to 42 s.", "BoltzTraP2, band interpolation and Boltzmann transport, 2 runs (6 atoms, 4 bands): 4 s (211 irreducible k-points) and 5 s (676 irreducible k-points) on 4 vCPUs (Intel Xeon).", "Together these used 12 vCPU-minutes."]}}